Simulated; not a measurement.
{"formula": "BaY2CoO5", "space_group": "Pnma", "property": "electronic permittivity and Born charges", "method": {"name": "HSE06 perturbation theory, with the ions held, on the structure from r²SCAN+U (U = 2.3 eV on Co), in its magnetic order", "program": "dft", "known_error": "In our tests of HSE06 on 15 magnetic insulators, beside four in which it gave no value or didn't finish, the electronic permittivity was typically 6% from the measured one, and no crystal's mean error was much over 10%, except in two compounds of Eu, whose values were 20 and 51% too high."}, "notes": ["The indices and the reflectance, at normal incidence, hold well below the gap and above the vibrations, and the polarisability is by Clausius and Mossotti's relation. A single permittivity is a mean over directions, and the single index and the reflectance follow from the mean electronic permittivity. The principal indices are listed lowest first, and the birefringence is their spread.", "Tensors have x along a and y in the plane of a and b, and a Born tensor is that of the atom at its site's listed position, with a row for each direction of the field. An element's sites are numbered in the structure's order.", "The remaining notes are on the crystal's structure and ground state.", "In our tests on oxides, the gap in r²SCAN with a U missed measured ones by 0.5 eV on average, and was about as often too wide as too narrow.", "r²SCAN+U can choose the wrong magnetic order, or give one to a crystal that really has none."], "caution": "Some of these results are doubtful; see the notes after them.", "values": {"electronic_permittivity": 4.19, "refractive_index": 2.05, "principal_refractive_indices": [2.026, 2.055, 2.058], "birefringence": 0.032, "reflectance_below_the_gap": 0.118, "electronic_polarisability_Å3_per_formula_unit": 15.3, "electronic_permittivity_tensor": [[4.23, 0, 0], [0, 4.22, 0], [0, 0, 4.1]], "born_charges_e": [{"site": "Ba", "mean": 2.89, "tensor": [[3.04, 0, 0.11], [0, 3.07, 0], [0.1, 0, 2.56]]}, {"site": "Y1", "mean": 3.64, "tensor": [[3.54, 0, -0.28], [0, 3.57, 0], [-0.25, 0, 3.81]]}, {"site": "Y2", "mean": 3.88, "tensor": [[4.04, 0, -0.09], [0, 3.69, 0], [0.02, 0, 3.9]]}, {"site": "Co", "mean": 2.21, "tensor": [[1.95, 0, -0.25], [0, 3.03, 0], [-0.24, 0, 1.66]]}, {"site": "O1", "mean": -2.59, "tensor": [[-2.62, 0, -0.07], [0, -2.26, 0], [-0.09, 0, -2.91]]}, {"site": "O2", "mean": -2.46, "tensor": [[-2.63, -0.3, -0.19], [-0.14, -2.66, -0.18], [-0.1, -0.08, -2.11]]}, {"site": "O3", "mean": -2.55, "tensor": [[-2.35, -0.39, 0.18], [-0.46, -2.9, -0.19], [0.15, -0.35, -2.41]]}]}, "structure": {"cell": {"a": 12.286, "b": 5.719, "c": 7.079}, "sites": [["Ba", "4c", 0.0991, 0.25, 0.0786], ["Y", "4c", 0.2083, 0.25, 0.6205], ["Y", "4c", 0.4256, 0.25, 0.9005], ["Co", "4c", 0.3473, 0.25, 0.3069], ["O", "4c", 0.3981, 0.25, 0.5752], ["O", "8d", 0.0653, 0.5039, 0.6672], ["O", "8d", 0.2249, 0.0017, 0.3605]], "relaxed_in": "r²SCAN+U (U = 2.3 eV on Co)", "starting_structure": "a measured one from the Crystallography Open Database"}, "ground_state": {"method": "r²SCAN+U", "program": "dft", "energy_above_hull_meV_per_atom": 0, "magnetic_order": "antiferromagnetic"}, "notes_on_the_results": {"notes": ["The structure's stability wasn't tested in HSE06. In r²SCAN+U a vibration at Γ is imaginary, at 124i cm⁻¹."]}, "run_times": {"this_property": ["HSE06 single point (36 atoms, 12 k-points, spin-polarised): 16 min on 16 vCPUs (AMD EPYC).", "HSE06 DFPT permittivity and Born charges with their ground state (36 atoms, 12 k-points, spin-polarised): 46 min on 32 vCPUs (AMD EPYC).", "Together these used 29 vCPU-hours."]}}